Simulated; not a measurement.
{"formula": "Ca2RhO4", "space_group": "Pbam", "property": "magnetic ground state among collinear orders", "method": {"name": "r²SCAN", "program": "dft", "known_error": "On oxides and halides that come out as metals without a U in our tests, it told rightly whether a magnet has a net moment or is an antiferromagnet in 25 of 44, and gave moments to 32 of 38 that have no magnetic order. Its competing phases and elements may have used any of our builds. Put on one zero, their energies agreed within 0.13 meV per atom in nine of ten, but about one magnetic run in fifty ended in another state."}, "notes": ["The moments are spins alone, and a site's is that within a sphere whose radius is about 0.4 of its atom's shortest bond. That holds only a third to three quarters of a 4d or 5d ion's spin.", "A label such as O1 counts that element's sites, in the structure's order.", "Without a U, r²SCAN can turn an insulating oxide or halide with moments into a metal.", "r²SCAN can give a metal moments that are too large, or that the real one lacks, and can choose the wrong order."], "caution": "Some of these results are doubtful; see the notes after them.", "structure": {"cell": {"a": 5.701, "b": 9.389, "c": 3.206}, "sites": [["Ca", "4g", 0.0829, 0.3172, 0], ["Rh", "2b", 0, 0, 0.5], ["O", "4g", 0.2124, 0.0475, 0], ["O", "4h", 0.1302, 0.8033, 0.5]], "relaxed_in": "r²SCAN", "starting_structure": "a calculated one from the Alexandria database"}, "values": {"magnetic_order": "ferromagnetic", "kind_of_order_is_decided_in_this_method": false, "net_moment_μB_per_formula_unit": 1.0, "magnetisation_T": 0.14, "site_moments_μB": {"Rh": 0.53, "O1": 0.09, "O2": 0.08}, "spin_polarisation_at_fermi_level_percent": -100, "whole_band_gap_of_the_insulating_spin_eV": 1.7, "list_of_orders": [{"order": "parallel spins", "energy_meV_per_magnetic_atom": 0}, {"order": "spins opposed in none of the Rh–Rh pairs at 3.21 Å, half at 5.49 Å and none at 5.70 Å", "energy_meV_per_magnetic_atom": 0.9}, {"order": "spins opposed in none of the Rh–Rh pairs at 3.21 Å, half at 5.49 Å and all at 5.70 Å", "energy_meV_per_magnetic_atom": 3.1}, {"order": "spins opposed in none of the Rh–Rh pairs at 3.21 Å, all at 5.49 Å and none at 5.70 Å", "energy_meV_per_magnetic_atom": 3.3}, {"order": "spins opposed in all of the Rh–Rh pairs at 3.21 Å, half at 5.49 Å and none at 5.70 Å", "energy_meV_per_magnetic_atom": 68}]}, "ground_state": {"method": "r²SCAN", "program": "dft", "energy_above_hull_meV_per_atom": 16}, "notes_on_the_results": {"notes": ["By their coarse meshes of k-points, the list's energies can be several meV off.", "The polarisation is averaged over about 0.1 eV, and is negative since it favours the minority spin.", "The magnetic order is undecided, since the lowest states are too close to rank with confidence. One of them has opposed spins and no net moment, and the values are for another.", "This is the lowest state found from ten collinear starts. The list's distances and energies, per Rh, are from rougher runs with fewer k-points, on the structure relaxed from parallel spins. With the full k-points, and relaxed only where that promised a gain, the best other state lies within 0.1 meV per Rh of it. The list leaves out further states, from +37 up.", "It is a half-metal, with its gap in the majority spin.", "The ground state leaves out spin–orbit coupling, which is strong on Rh, and can change or remove the moments, and with them the order and any gap."]}}